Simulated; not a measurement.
{"formula": "NiSeO2", "space_group": "P1", "property": "refractive index and optical absorption", "method": {"name": "r²SCAN+U by independent particles, moved to HSE06's gap, without excitons, local fields, phonons or spin–orbit coupling", "program": "dft", "known_error": "We have no test on magnets, and in our tests on 54 other crystals with direct gaps over 1.2 eV, it missed the refractive index measured below the gap by 3% on average."}, "notes": ["In a magnet one shift for all transitions is crude, and those within an ion's own shell, which colour many such crystals, are missing.", "The onsets share the error of HSE06's gap. In our tests on 44 magnetic insulators of 3d metals, HSE06 missed the measured gap, mostly an edge of absorption, by 0.7 eV on average, and was usually too wide.", "The remaining notes are on the crystal's structure and ground state.", "In our tests on oxides of divalent Mn or Ni, the gap in r²SCAN with a U was mostly too narrow, by up to 1.8 eV.", "r²SCAN+U can choose the wrong magnetic order, or give one to a crystal that really has none."], "values": {"refractive_index_at_long_wavelengths": 2.26, "electronic_permittivity": 5.11, "refractive_index_at_589_nm": 2.48, "refractive_index_at_589_nm_by_polarisation": {"at 7° from c": 2.33, "at 43° from a": 2.38, "at 43° from b": 2.72}, "birefringence_at_long_wavelengths": 0.215, "birefringence_at_589_nm": 0.393, "abbe_number": null, "onset_of_direct_absorption_at_1_per_μm_eV": 2.41, "onset_above_band_gap_eV": 0.24, "onset_of_direct_absorption_at_10_per_μm_eV": 2.53, "direct_absorption_at_589_nm_per_μm": 0, "efficiency_of_an_ideal_solar_cell_0.5_μm_thick_by_direct_absorption_percent": 12.5}, "structure": {"cell": {"a": 3.483, "b": 5.271, "c": 6.291, "alpha": 88.37, "beta": 87.6, "gamma": 89.68}, "sites": [["Ni", "1a", 0, 0, 0], ["Ni", "1a", 0.2016, 0.5157, 0.1744], ["Se", "1a", -0.0317, 0.4747, 0.6913], ["Se", "1a", 0.5006, 1.0084, 0.2806], ["O", "1a", 0.1734, 0.6625, 0.8864], ["O", "1a", 0.1855, 0.195, 0.7503], ["O", "1a", 0.241, 0.5742, 0.4741], ["O", "1a", 0.7019, 0.309, 0.1421]], "relaxed_in": "r²SCAN+U (U = 2.4 eV on Ni)", "starting_structure": "a calculated one from the Alexandria database"}, "ground_state": {"method": "r²SCAN+U", "program": "dft", "energy_above_hull_meV_per_atom": 320, "magnetic_order": "antiferromagnetic"}, "notes_on_the_results": {"notes": ["Every transition is moved up by 0.85 eV, which makes the least direct gap 2.40 eV, as in HSE06. The band gap in HSE06 is 2.17 eV, and without phonons nothing is absorbed between the two.", "The transition across r²SCAN+U's least direct gap is weak: its Kane energy 2|p|²/m is 0.33 eV, as a mean over polarisations. No transition at that point up to 3.0 eV higher has a mean Kane energy of 1 eV.", "Some polarisation reaches 1 per μm at 2.40 eV, and at 2.54 eV all of them do, a spread of 0.14 eV. The first polarisation lies at 35° from b and the last at 33° from c, 87° apart.", "Up to 9 eV, the mean ε₂, smoothed by 0.1 eV, has peaks of 2.4 at 2.6 eV, 3.5 at 4.2 eV and 4.1 at 7.2 eV.", "The mean index rises by 0.4947 from 656 to 486 nm, for an Abbe number of 3.0, which doesn't count, since the crystal absorbs at or near those wavelengths.", "Sunlight (AM1.5G) offers 11.2 mA/cm² above the band gap of 2.17 eV, of which a film 500 nm thick on a mirror, with no reflection at its front, absorbs 7.3 by direct transitions. With only the radiative loss of a perfect absorber with that gap, a film's efficiency would be 12.5%."]}, "run_times": {"this_property": ["HSE06 single point with band energies (16 atoms, 36 k-points, bands at 7 k-points, spin-polarised): 60 s on 16 vCPUs (AMD EPYC).", "r²SCAN+U single point with independent-particle optics (16 atoms, 192 k-points, 48-point k-mesh for the optics, 162 bands, k·p interpolation between the k-points, spin-polarised): 66 s on 16 vCPUs (AMD EPYC).", "r²SCAN+U single point with independent-particle optics (16 atoms, 192 k-points, 1 k-point for the optics, 44 empty bands, spin-polarised): 88 s on 16 vCPUs (AMD EPYC).", "Together these used 57 vCPU-minutes."]}}